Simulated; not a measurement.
{"material": "amorphous Al₂Hf₂O₇ on InGaAs₂", "family": "amorphous insulators on silicon, germanium and other cubic channels", "design": {"channel": "InGaAs2", "host": "Al", "guest": "Hf", "share": 0.5, "nitrogen": 0}, "what": "one cell of amorphous Al₂Hf₂O₇", "formula": "Al20Hf20O70", "method": "Quenched from the melt with the learned potential PET-MAD, which also gave the vibrations, and relaxed with its cell in r²SCAN (our DFT code). The gap with vibrations is from one snapshot, so its difference from the gap at rest is noisy. A gap is at Γ. It passes over one filled level for every 20 anions, and up to as many empty ones that are spread over fewer than ten atoms. The optical permittivity is from r²SCAN in VASP.", "check_against_measurements": {"summary": "This method failed its check, against internal photoemission from one group on 12 channels and photoemission from seven groups on silicon. Between channels, a change in the insulator's conduction edge over the channel's valence edge was 0.68 eV off (root mean square), where 0.5 was allowed and predicting no change gives 0.70. A change of insulator was 0.69 eV off for electrons, against 0.64, and 0.87 for holes, against 0.92. Without silica, both were about twice as far off as predicting no change. Against internal photoemission, the conduction edges of insulators other than silica lay 0.5 eV too low on silicon, on average, and 0.5 eV too high on germanium. Barriers for holes were 0.7 eV too high on average, and Al₂O₃'s and HfO₂'s on silicon 0.9 to 2.3 eV too high. Nine of the alloy channels weren't compared, SiGe among them. The channel's gap, which the barrier for electrons subtracts, is unchecked, as are the density, the permittivity and the bonds.", "properties": {}}, "caveats": ["By our own rule, a cell is partly crystallised if its cations' strongest Bragg peak is over half a perfect crystal's. Glassy ones have 0.15 to 0.4 of it, and some lie between.", "The hybrid's gaps of these glasses can miss those of real films by about 2 eV either way. Silica's is 9.9 eV against a measured 8.9 (Afanas'ev and Stesmans, 2000)."], "quench_ps": 13.8, "partly_crystallised": false, "density_g_cm3": 6.565, "optical_permittivity_zz": 3.478, "gap_ev": {"r2scan": 4.592, "hse06": 5.704, "dielectric_dependent_pbe0": 6.827, "dielectric_dependent_pbe0_with_vibrations": 6.602}, "cations": {"Al": {"anions_around": 4.9, "median_bond_angstrom": 1.833}, "Hf": {"anions_around": 6.4, "median_bond_angstrom": 2.109}}, "largest_force_left_ev_angstrom": 0.024, "structure_from_learned_potential": {"lattice_angstrom": [[11.041, 0.0, 0.0], [0.0, 11.041, 0.0], [0.0, 0.0, 11.041]], "sites_fractional": [["O", 0.2379, 0.8819, 0.723], ["Hf", 0.2799, 0.9246, 0.1065], ["O", 0.1365, 0.5898, 0.8914], ["O", 0.4862, 0.7944, 0.6649], ["O", 0.4114, 0.504, 0.4204], ["Hf", 0.0182, 0.2135, 0.6881], ["Hf", 0.538, 0.6345, 0.7341], ["Hf", 0.6999, 0.3283, 0.6494], ["Hf", 0.4416, 0.1491, 0.5379], ["O", 0.9648, 0.5021, 0.1998], ["Al", 0.0065, 0.9128, 0.4505], ["O", 0.571, 0.4643, 0.6746], ["O", 0.5481, 0.6755, 0.3447], ["O", 0.6994, 0.888, 0.5392], ["O", 0.6854, 0.7415, 0.8015], ["O", 0.3615, 0.5537, 0.6327], ["Al", 0.3922, 0.2608, 0.2716], ["O", 0.8635, 0.6223, 0.9374], ["O", 0.5038, 0.3688, 0.2504], ["O", 0.3902, 0.8007, 0.0142], ["Al", 0.5401, 0.5177, 0.3008], ["Al", 0.0993, 0.8129, 0.6494], ["Al", 0.4836, 0.9998, 0.2881], ["O", 0.3625, 0.6822, 0.8259], ["O", 0.1376, 0.8328, 0.0437], ["O", 0.1856, 0.1714, 0.7666], ["O", 0.274, 0.0621, 0.5322], ["Al", 0.862, 0.3696, 0.1798], ["O", 0.6904, 0.7786, 0.0464], ["O", 0.7797, 0.4047, 0.0428], ["Hf", 0.7985, 0.767, 0.6534], ["Al", 0.7704, 0.5544, 0.4522], ["O", 0.8971, 0.6258, 0.6965], ["O", 0.9434, 0.1393, 0.8571], ["O", 0.7153, 0.1642, 0.4303], ["Hf", 0.7091, 0.5656, 0.9985], ["O", 0.2949, 0.443, 0.8323], ["Al", 0.5567, 0.1008, 0.8137], ["O", 0.8428, 0.2023, 0.6399], ["O", 0.1417, 0.3117, 0.2722], ["Al", 0.2983, 0.9196, 0.4494], ["O", 0.5445, 0.5828, 0.9161], ["O", 0.7321, 0.2617, 0.2225], ["O", 0.4727, 0.0109, 0.1277], ["Hf", 0.3842, 0.8773, 0.829], ["Al", 0.1772, 0.2857, 0.432], ["Al", 0.0371, 0.4356, 0.3329], ["Al", 0.4149, 0.1246, 0.038], ["O", 0.3547, 0.7646, 0.4608], ["O", 0.8101, 0.9448, 0.7398], ["O", 0.95, 0.2467, 0.1072], ["Hf", 0.9912, 0.5116, 0.6076], ["O", 0.9026, 0.919, 0.9581], ["Al", 0.6237, 0.2897, 0.3457], ["Hf", 0.7175, 0.8954, 0.9126], ["O", 0.6747, 0.6577, 0.5599], ["O", 0.3297, 0.2591, 0.4191], ["O", 0.0139, 0.8615, 0.3012], ["O", 0.6118, 0.1401, 0.6635], ["O", 0.148, 0.6452, 0.6346], ["O", 0.7392, 0.3263, 0.8231], ["O", 0.3798, 0.2987, 0.6485], ["O", 0.1401, 0.4412, 0.47], ["Hf", 0.9864, 0.9333, 0.1297], ["Al", 0.9576, 0.976, 0.8105], ["O", 0.3212, 0.9432, 0.2886], ["O", 0.3177, 0.019, 0.953], ["O", 0.9515, 0.8107, 0.5594], ["O", 0.152, 0.8728, 0.5001], ["O", 0.4726, 0.2064, 0.9122], ["Hf", 0.9788, 0.6762, 0.2806], ["O", 0.0782, 0.2105, 0.5226], ["Al", 0.4055, 0.6437, 0.9834], ["Hf", 0.7644, 0.0543, 0.5688], ["O", 0.5041, 0.154, 0.3308], ["O", 0.0186, 0.817, 0.7939], ["Hf", 0.8163, 0.2284, 0.9517], ["O", 0.3238, 0.2054, 0.1407], ["O", 0.6766, 0.4575, 0.3688], ["O", 0.5507, 0.9446, 0.8544], ["O", 0.6007, 0.8932, 0.3077], ["Hf", 0.3231, 0.2671, 0.8146], ["O", 0.4652, 0.9717, 0.4696], ["O", 0.1239, 0.06, 0.1317], ["Al", 0.1271, 0.2301, 0.1242], ["O", 0.1749, 0.3187, 0.9964], ["Hf", 0.2664, 0.6072, 0.4642], ["O", 0.6969, 0.0933, 0.9229], ["O", 0.7971, 0.6905, 0.3367], ["O", 0.62, 0.5813, 0.1583], ["O", 0.5547, 0.3095, 0.5049], ["O", 0.0411, 0.3871, 0.7211], ["Hf", 0.0136, 0.7142, 0.944], ["Al", 0.2153, 0.469, 0.9744], ["Hf", 0.8544, 0.155, 0.3092], ["Al", 0.2212, 0.0383, 0.6807], ["O", 0.8135, 0.4421, 0.5721], ["Al", 0.2514, 0.5816, 0.7549], ["O", 0.3181, 0.5455, 0.0639], ["O", 0.0522, 0.0142, 0.6819], ["O", 0.9194, 0.3237, 0.3363], ["O", 0.9411, 0.7458, 0.1188], ["O", 0.1488, 0.6293, 0.3268], ["Hf", 0.5442, 0.8003, 0.4838], ["Al", 0.4497, 0.4262, 0.5656], ["O", 0.9073, 0.0356, 0.4493], ["O", 0.8461, 0.0213, 0.1899], ["Hf", 0.6692, 0.7505, 0.2265], ["O", 0.3982, 0.0703, 0.7283], ["O", 0.9407, 0.5528, 0.4284]]}, "structure_after_r2scan": {"lattice_angstrom": [[11.055, -0.113, 0.084], [-0.113, 11.076, -0.324], [0.084, -0.324, 10.814]], "sites_fractional": [["O", 0.2418, 0.8788, 0.7239], ["Hf", 0.2642, 0.9226, 0.1067], ["O", 0.1201, 0.5875, 0.9043], ["O", 0.4844, 0.7924, 0.6632], ["O", 0.4111, 0.4978, 0.4064], ["Hf", 0.0153, 0.1938, 0.668], ["Hf", 0.5438, 0.6399, 0.7301], ["Hf", 0.6919, 0.3317, 0.6384], ["Hf", 0.435, 0.1493, 0.534], ["O", 0.9654, 0.511, 0.1898], ["Al", 0.0144, 0.9184, 0.4745], ["O", 0.5686, 0.47, 0.6635], ["O", 0.5545, 0.6689, 0.3315], ["O", 0.6987, 0.8873, 0.5479], ["O", 0.6842, 0.7565, 0.8028], ["O", 0.3556, 0.5506, 0.6218], ["Al", 0.3979, 0.2499, 0.2722], ["O", 0.8404, 0.6086, 0.9501], ["O", 0.513, 0.3531, 0.2393], ["O", 0.3801, 0.8034, 0.0135], ["Al", 0.5444, 0.5109, 0.2864], ["Al", 0.1036, 0.8064, 0.654], ["Al", 0.494, 0.9905, 0.2775], ["O", 0.3613, 0.6804, 0.8232], ["O", 0.1176, 0.818, 0.0665], ["O", 0.182, 0.1786, 0.7427], ["O", 0.2687, 0.0561, 0.5249], ["Al", 0.8768, 0.3551, 0.1777], ["O", 0.6658, 0.8241, 0.0556], ["O", 0.7801, 0.3715, 0.0488], ["Hf", 0.8026, 0.7651, 0.6556], ["Al", 0.7727, 0.5554, 0.4485], ["O", 0.8972, 0.6256, 0.7089], ["O", 0.97, 0.1308, 0.852], ["O", 0.7361, 0.1927, 0.48], ["Hf", 0.7017, 0.5074, 0.9709], ["O", 0.2831, 0.4483, 0.8238], ["Al", 0.5458, 0.1115, 0.8145], ["O", 0.8307, 0.2079, 0.7002], ["O", 0.1549, 0.3286, 0.2549], ["Al", 0.3026, 0.9097, 0.4446], ["O", 0.5427, 0.5875, 0.9097], ["O", 0.7577, 0.2539, 0.2509], ["O", 0.4831, 0.0181, 0.1199], ["Hf", 0.3858, 0.872, 0.8276], ["Al", 0.1701, 0.2912, 0.414], ["Al", 0.0594, 0.46, 0.3168], ["Al", 0.4105, 0.1189, 0.0356], ["O", 0.3615, 0.7575, 0.4499], ["O", 0.8205, 0.9468, 0.7429], ["O", 0.9703, 0.2556, 0.079], ["Hf", 0.9877, 0.5076, 0.6075], ["O", 0.8952, 0.9291, 0.9693], ["Al", 0.63, 0.2932, 0.3419], ["Hf", 0.7093, 0.9135, 0.9174], ["O", 0.6774, 0.6559, 0.5614], ["O", 0.3217, 0.2547, 0.4167], ["O", 0.014, 0.8682, 0.3153], ["O", 0.5992, 0.149, 0.6656], ["O", 0.1467, 0.6421, 0.6393], ["O", 0.7193, 0.3699, 0.827], ["O", 0.383, 0.3015, 0.6503], ["O", 0.141, 0.4422, 0.473], ["Hf", 0.9743, 0.9418, 0.1457], ["Al", 0.9669, 0.9715, 0.8186], ["O", 0.3285, 0.9351, 0.2823], ["O", 0.3089, 0.0132, 0.952], ["O", 0.9572, 0.8021, 0.5641], ["O", 0.1595, 0.854, 0.4986], ["O", 0.4629, 0.2126, 0.9181], ["Hf", 0.9717, 0.6836, 0.2862], ["O", 0.0552, 0.2044, 0.4805], ["Al", 0.4059, 0.6467, 0.9816], ["Hf", 0.7533, 0.0513, 0.5991], ["O", 0.5087, 0.1462, 0.3363], ["O", 0.0233, 0.8161, 0.8074], ["Hf", 0.8308, 0.2392, 0.913], ["O", 0.3164, 0.1928, 0.1448], ["O", 0.6749, 0.4588, 0.364], ["O", 0.5455, 0.9594, 0.8519], ["O", 0.6054, 0.882, 0.3028], ["Hf", 0.3142, 0.2713, 0.8193], ["O", 0.467, 0.9668, 0.4718], ["O", 0.1205, 0.058, 0.1288], ["Al", 0.1345, 0.2293, 0.1119], ["O", 0.1975, 0.3142, 0.9838], ["Hf", 0.2699, 0.6029, 0.4579], ["O", 0.6999, 0.1151, 0.9083], ["O", 0.7956, 0.6876, 0.3439], ["O", 0.6268, 0.5668, 0.1397], ["O", 0.5503, 0.3106, 0.4963], ["O", 0.0262, 0.3694, 0.706], ["Hf", 0.9925, 0.7084, 0.952], ["Al", 0.2101, 0.4739, 0.9738], ["Hf", 0.8816, 0.1791, 0.3669], ["Al", 0.2297, 0.0328, 0.6811], ["O", 0.813, 0.438, 0.5644], ["Al", 0.2505, 0.5813, 0.7493], ["O", 0.3187, 0.5499, 0.0627], ["O", 0.062, 0.9967, 0.6728], ["O", 0.9437, 0.3443, 0.3318], ["O", 0.8994, 0.757, 0.1339], ["O", 0.1438, 0.6106, 0.3209], ["Hf", 0.5487, 0.7982, 0.4735], ["Al", 0.4441, 0.4244, 0.5578], ["O", 0.9066, 0.0369, 0.4979], ["O", 0.8707, 0.0467, 0.241], ["Hf", 0.6833, 0.7376, 0.2087], ["O", 0.3899, 0.0764, 0.7274], ["O", 0.9423, 0.5656, 0.4353]]}, "run_times": ["r²SCAN and HSE06 on the channel's crystal in our DFT code (8 atoms): 279 s on 16 vCPUs (AMD EPYC).", "melt, quench and vibrations of the glass with PET-MAD, 6 runs (110 atoms): 1,183 to 3,055 s each on 4 vCPUs (AMD EPYC, Intel Xeon).", "r²SCAN relaxation of the glass in our DFT code, 6 runs (110 atoms): 103 to 421 s each on 16 vCPUs (AMD EPYC, Intel Xeon).", "levels of the glass in our DFT code, once with HSE06 and twice with dielectric-dependent PBE0, 6 runs (110 atoms): 289 to 497 s each on 16 vCPUs (AMD EPYC).", "melt and quench of the insulator on the channel with PET-MAD, 10 runs (254 atoms): 557 to 2,826 s each on 16 vCPUs (AMD EPYC, Intel Xeon).", "r²SCAN relaxation of the stack in our DFT code, 10 runs (254 atoms): 331 to 510 s each on 16 vCPUs (AMD EPYC, Intel Xeon)."]}